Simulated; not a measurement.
{"formula": "Y2CoRhZn", "space_group": "Imm2", "property": "magnetic ordering temperature, exchange couplings and magnons", "method": {"name": "r²SCAN linear response, with a classical Monte Carlo", "program": "The DFT code and UppASD 6.0.2"}, "notes": ["The spins are turned slightly, with all the electrons free to relax, and the energy is mapped on E = −Σ J e·e over pairs of unit vectors, so a positive J favours parallel spins.", "The model leaves out anisotropy, which can hold a collinear order against a small gain.", "The Curie–Weiss temperature is much rougher than an ordering temperature, and can have the wrong sign where couplings compete.", "A coupling's neighbours are the number of such pairs that an atom of its first site has, on average.", "The remaining notes are on the crystal's structure and ground state.", "r²SCAN puts the magnetic metals Cr, Fe and Co too low in energy beside many of their compounds, so one that has been made can seem unstable, most of all where that element is among its competing phases.", "r²SCAN can give a metal moments that are too large, or that the real one lacks, and can choose the wrong order."], "caution": "Some of these results are doubtful; see the notes after them.", "structure": {"cell": {"a": 4.2, "b": 8.245, "c": 5.555}, "sites": [["Y", "4d", 0, 0.2916, 0], ["Co", "2a", 0, 0, 0.2704], ["Rh", "2a", 0, 0, 0.7093], ["Zn", "2b", 0, 0.5, 0.5074]], "relaxed_in": "r²SCAN", "starting_structure": "a calculated one from the Open Quantum Materials Database"}, "values": {"neel_temperature_K": null, "mean_field_temperature_K": null, "curie_weiss_temperature_K": -32, "model_keeps_the_order": false, "magnon_bandwidth_meV": null, "mean_spins_with_what_they_induce_μB": {"Co": 0.8}, "chief_couplings": [{"pair": "Co–Co", "distance_Å": 4.2, "neighbours": 2, "spins": "opposed", "J_meV": -3.9}, {"pair": "Co–Co", "distance_Å": 5.4, "neighbours": 8, "spins": "half opposed", "J_meV": -0.87}, {"pair": "Co–Co", "distance_Å": 5.55, "neighbours": 2, "spins": "opposed", "J_meV": 1.39}, {"pair": "Co–Co", "distance_Å": 6.96, "neighbours": 4, "spins": "parallel", "J_meV": 7.08}, {"pair": "Co–Co", "distance_Å": 8.02, "neighbours": 8, "spins": "half opposed", "J_meV": -0.87}, {"pair": "Co–Co", "distance_Å": 8.4, "neighbours": 2, "spins": "parallel", "J_meV": -2.15}, {"pair": "Co–Co", "distance_Å": 10.07, "neighbours": 4, "spins": "opposed", "J_meV": -2.67}]}, "ground_state": {"method": "r²SCAN", "program": "dft", "energy_above_hull_meV_per_atom": 54, "magnetic_order": "antiferromagnetic"}, "notes_on_the_results": {"notes": ["In this calculation it is a metal. The moment on Rh (0.10 μB) counts as induced, and not as a spin. Induced moments are by Hirshfeld's partitioning.", "All of one atom's couplings add up to: Co +42.7 meV. In such a sum each counts as positive where it favours this order. The model fades them out between 12 and 24 Å, and each sum is of the faded ones, though the chief couplings are given whole. In the model, parallel spins lie 25 meV per spin above this order, with the structure held.", "Cooled in UppASD, the model ends in a spiral or canted state, 0.42 meV per spin below this order. That gain is 2.0% of the cooled state's energy. In that state the Co–Co pairs at 8.24 Å that are parallel in this order have a mean cosine of −0.35, and the Co–Co pairs at 9.25 Å that are opposed in this order have a mean cosine of +0.35.", "In a classical Monte Carlo (UppASD) the cooled state orders at 113 K, against 167 K in mean field. Since that state isn't the collinear order that was calculated, neither of its temperatures is given as a value. Couplings from small turns may not hold so far from the calculated order, so they suggest only that turning some spins would lower it. Moments this small change their size as they turn, which the model leaves out, so the temperatures may be wrong by a factor of two or more.", "The response is on a k-mesh of 486 points, with a smearing of 0.1 eV.", "A metal's distant couplings converge slowly. In our test on 142 metals of up to 16 atoms, by the force theorem, a k-mesh 1.5 times as fine, with the couplings faded out by 36 Å, changed the mean-field temperature by a median 1%. It changed those stiffnesses and magnon speeds that we would give as values by a median 3%, and one in ten by over 14%, and it reversed the order's stability against small turns in 9 of the metals."]}, "run_times": {"this_property": ["r²SCAN single point (10 atoms, 100 k-points, spin-polarised, light settings): 16 s on 4 vCPUs (AMD EPYC).", "r²SCAN single point with exchange couplings (10 atoms, 486 k-points, spin-polarised): 17 min on 16 vCPUs (Intel Xeon).", "UppASD, classical Heisenberg Monte Carlo temperature scan with the model's ground state (2 spins and 614 couplings per cell, supercells of some thousands of spins): 7.2 min on 2 vCPUs (AMD EPYC).", "Together these used 4.8 vCPU-hours."]}}